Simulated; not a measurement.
{"formula": "CaY5Mg6", "space_group": "Immm", "property": "electric field gradients and quadrupole couplings", "method": {"name": "r²SCAN", "program": "dft", "known_error": "These runs use the DFT code's usual PAW data, as the ground state did."}, "notes": ["The gradients are for atoms at rest. Vzz is the tensor's principal value of largest size. A coupling is the size of eQVzz/h, for the isotope's tabulated quadrupole moment Q (Stone, IAEA, INDC(NDS)-0833, 2021). A site's number counts its element's sites in the structure's order.", "The gradients are those of the magnetic state, whose order, uneven filling of the orbitals or slight distortion can give a site a gradient or an asymmetry that the structure's symmetry forbids. Where it makes a site's atoms differ, the largest is given. An NQR line leaves out the hyperfine field of that order, which would split it.", "The remaining notes are on the crystal's structure and ground state.", "r²SCAN can give a metal moments that are too large, or that the real one lacks, and can choose the wrong order."], "caution": "Some of these results are doubtful; see the notes after them.", "values": {"sites": {"Ca": {"Vzz_1e21_V_per_m2": 0.29, "asymmetry": 0.8, "isotope": "43Ca", "quadrupole_coupling_size_MHz": 0.284, "highest_NQR_line_MHz": 0.057}, "Y1": {"Vzz_1e21_V_per_m2": 3.22, "asymmetry": 0.04}, "Y2": {"Vzz_1e21_V_per_m2": -0.48, "asymmetry": 0.09}, "Y3": {"Vzz_1e21_V_per_m2": -1.38, "asymmetry": 0.4}, "Mg1": {"Vzz_1e21_V_per_m2": -0.26, "asymmetry": 0.22, "Vzz_axis": "along c", "isotope": "25Mg", "quadrupole_coupling_size_MHz": 1.23, "highest_NQR_line_MHz": 0.365}, "Mg2": {"Vzz_1e21_V_per_m2": 0.26, "asymmetry": 0.16, "Vzz_axis": "along its bonds to Ca and Y", "isotope": "25Mg", "quadrupole_coupling_size_MHz": 1.26, "highest_NQR_line_MHz": 0.377}}}, "structure": {"cell": {"a": 5.436, "b": 7.671, "c": 16.279}, "sites": [["Ca", "2a", 0, 0, 0], ["Y", "2d", 0.5, 0, 0.5], ["Y", "4i", 0, 0, 0.3326], ["Y", "4j", 0.5, 0, 0.1665], ["Mg", "4h", 0, 0.243, 0.5], ["Mg", "8l", 0, 0.2526, 0.1681]], "relaxed_in": "r²SCAN", "starting_structure": "a calculated one from the Alexandria database"}, "ground_state": {"method": "r²SCAN", "program": "dft", "energy_above_hull_meV_per_atom": 9, "magnetic_order": "ferromagnetic"}, "notes_on_the_results": {"notes": ["At Ca, Y1, Y2 and Y3, a coarser mesh of k-points may change the gradient by up to a quarter, or by 0.04 × 10²¹ V/m² where it is small."]}, "run_times": {"this_property": ["r²SCAN single point with electric field gradients (12 atoms, 540 k-points, spin-polarised): 49 s on 16 vCPUs (AMD EPYC).", "r²SCAN single point with electric field gradients on a coarser k-mesh as a check (12 atoms, 243 k-points, spin-polarised): 4.2 min on 4 vCPUs (Intel Xeon).", "Together these used 30 vCPU-minutes."]}}